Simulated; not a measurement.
{"formula": "CaBeSi2O6", "space_group": "C2/c", "property": "Bader charges", "method": {"name": "r²SCAN, with Bader's analysis of the density", "program": "our DFT code", "known_error": "In our tests on over 100 crystals, our DFT code's and VASP's mean charges of an element differed by 0.01 e in the median, and by about 0.3 e at most, in perchlorates, where our DFT code's match a calculation with all the electrons."}, "notes": ["A Bader charge is not an oxidation state: in a salt it's usually smaller, and in an alloy it also counts how the atoms share the space.", "Our own script averages the atoms' charges, and gives any maximum of the density on a bond between two like atoms of a non-metal or metalloid to those atoms.", "The remaining notes are on the crystal's structure and ground state.", "The gap in r²SCAN is typically 20 to 30% too narrow, by our tests."], "structure": {"cell": {"a": 9.79, "b": 9.598, "c": 5.443, "beta": 115.25}, "sites": [["Ca", "4e", 0, 0.1231, 0.25], ["Be", "4e", 0, 0.7958, 0.25], ["Si", "8f", 0.1948, 0.4169, 0.152], ["O", "8f", 0.0948, 0.2792, 0.0381], ["O", "8f", 0.1216, 0.0985, 0.7072], ["O", "8f", 0.1584, 0.4726, 0.4036]], "relaxed_in": "r²SCAN", "starting_structure": "a calculated one from the Alexandria database"}, "values": {"mean_charges_e": {"Ca": 1.63, "Be": 1.77, "Si": 3.34, "O": -1.68}, "mean_basin_volumes_Å3": {"Ca": 12.0, "Be": 1.4, "Si": 2.8, "O": 16.1}}, "ground_state": {"method": "r²SCAN", "program": "our DFT code", "energy_above_hull_meV_per_atom": 36, "magnetic_order": "none"}, "run_times": {"this_property": ["Our DFT code, r²SCAN single point with Bader charges (20 atoms, 168 k-points): 10 s on 16 vCPUs (Intel Xeon)."]}}